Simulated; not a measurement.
{"formula": "ZrSnF6", "space_group": "Fm-3m", "property": "dielectric response", "method": {"name": "r²SCAN perturbation theory, at 0 K", "program": "dft", "known_error": "In our tests against measurements, in r²SCAN, electronic permittivities under 5, in transition metals' compounds, were typically 10% off (4 crystals), and static ones under 20 were 4% off (85, mostly measured at room temperature)."}, "notes": ["The indices and the reflectance, at normal incidence, hold well below the gap and above the vibrations, and the polarisability is by Clausius and Mossotti's relation.", "Tensors have x along a and y in the plane of a and b, and a Born tensor is that of the atom at its site's listed position, with a row for each direction of the field.", "The listed frequencies are harmonic, at Γ and transverse, with each degenerate set given once, and a negative one is imaginary. Stability away from Γ wasn't calculated.", "The values leave out spin–orbit coupling.", "The remaining notes are on the crystal's structure and ground state.", "The gap of a halide in r²SCAN is typically 25 to 35% too narrow, by our tests."], "caution": "Some of these results are doubtful; see the notes after them.", "values": {"static_permittivity": 15.0, "electronic_permittivity": 2.31, "ionic_permittivity": 12.7, "refractive_index": 1.52, "principal_refractive_indices": [1.519, 1.519, 1.519], "birefringence": 0.0, "reflectance_below_the_gap": 0.042, "electronic_polarisability_Å3_per_formula_unit": 12.5, "static_permittivity_tensor": [[15.0, 0, 0], [0, 15.0, 0], [0, 0, 15.0]], "electronic_permittivity_tensor": [[2.31, 0, 0], [0, 2.31, 0], [0, 0, 2.31]], "born_charges_e": [{"site": "Zr", "mean": 5.22}, {"site": "Sn", "mean": 3.42}, {"site": "F", "mean": -1.44, "tensor": [[-3.31, 0, 0], [0, -0.5, 0], [0, 0, -0.5]]}], "infrared_active_frequencies_cm-1": [97, 178, 400], "permittivity_that_each_adds": [10.3, 0.17, 2.23], "other_optical_frequencies_cm-1": [-12, 95, 207, 448, 605], "highest_polar_longitudinal_frequency_cm-1": 582}, "structure": {"cell": {"a": 8.829}, "sites": [["Zr", "4a", 0, 0, 0], ["Sn", "4b", 0.5, 0.5, 0.5], ["F", "24e", 0.2285, 0, 0]], "relaxed_in": "r²SCAN", "starting_structure": "a calculated one from the Open Quantum Materials Database"}, "ground_state": {"method": "r²SCAN", "program": "dft", "energy_above_hull_meV_per_atom": 82, "magnetic_order": "none"}, "notes_on_the_results": {"notes": ["Of the 12.7 that the ions add to the mean permittivity, 10.3 comes from the vibration at 97 cm⁻¹ (kinetic energy 57% Sn and 40% F) and 2.23 from that at 400 cm⁻¹ (57% F and 41% Zr).", "The lowest optical vibration's kinetic energy is 100% F, and the highest one's 100% F.", "The lowest frequency is too near zero to tell whether the crystal would distort, since for such a vibration a real one under 29 cm⁻¹ can't be told from an imaginary one.", "The structure's symmetry forbids piezoelectricity.", "The remaining notes are on the crystal's structure and ground state.", "The crystal lies 82 meV per atom above another structure of this formula, a measured one (COD 1567866) in space group P2/c."]}, "run_times": {"this_property": ["r²SCAN DFPT Γ-point phonons, permittivity and Born charges with their ground state (8 atoms, 4×4×4 k-mesh, further k-points of its own for the field's response): 41 s on 4 vCPUs (Intel Xeon)."]}}